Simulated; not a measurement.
{"formula": "TiNbZn4", "space_group": "Pmmm", "property": "electric field gradients and quadrupole couplings", "method": {"name": "r²SCAN", "program": "dft", "known_error": "In our tests on 74 crystals, none a known magnet or with a U, 83 quadrupole couplings lay typically 10% from the measured ones, but small ones can be far off, and in four salts with nearly degenerate d orbitals Fe's Mössbauer splittings were mostly 1.6 to 3 times too large."}, "notes": ["The gradients are for atoms at rest. Vzz is the tensor's principal value of largest size. A coupling is the size of eQVzz/h, for the isotope's tabulated quadrupole moment Q (Stone, IAEA, INDC(NDS)-0833, 2021). A site's number counts its element's sites in the structure's order.", "The gradients are those of the magnetic state, whose order, uneven filling of the orbitals or slight distortion can give a site a gradient or an asymmetry that the structure's symmetry forbids. Where it makes a site's atoms differ, the largest is given. An NQR line leaves out the hyperfine field of that order, which would split it."], "caution": "Some of these results are doubtful; see the notes after them.", "values": {"sites": {"Ti": {"Vzz_1e21_V_per_m2": -7.68, "asymmetry": 0.13, "isotope": "49Ti", "quadrupole_coupling_size_MHz": 45.8, "highest_NQR_line_MHz": 9.81}, "Nb": {"Vzz_1e21_V_per_m2": -19.5, "asymmetry": 0.08, "Vzz_axis": "along a (towards a neighbouring Nb)", "isotope": "93Nb", "quadrupole_coupling_size_MHz": 151, "highest_NQR_line_MHz": 25.1}, "Zn1": {"Vzz_1e21_V_per_m2": 3.83, "asymmetry": 0.47, "isotope": "67Zn", "quadrupole_coupling_size_MHz": 11.3, "highest_NQR_line_MHz": 3.25}, "Zn2": {"Vzz_1e21_V_per_m2": 4.52, "asymmetry": 0.39, "isotope": "67Zn", "quadrupole_coupling_size_MHz": 13.3, "highest_NQR_line_MHz": 3.89}}}, "structure": {"cell": {"a": 2.949, "b": 4.209, "c": 7.302}, "sites": [["Ti", "1a", 0, 0, 0], ["Nb", "1g", 0, 0.5, 0.5], ["Zn", "2s", 0.5, 0, 0.3321], ["Zn", "2t", 0.5, 0.5, 0.1654]], "relaxed_in": "r²SCAN", "starting_structure": "a calculated one from the Alexandria database"}, "ground_state": {"method": "r²SCAN", "program": "dft", "energy_above_hull_meV_per_atom": 102, "magnetic_order": "antiferromagnetic", "kind_of_order_is_decided_in_this_method": false}, "notes_on_the_results": {"notes": ["By Löwdin's projections, Nb's d orbitals hold 4.93 electrons, and dxy + dx²−y² − (dxz + dyz)/2 − dz² is −0.24, with z along the axis of Vzz. These counts move charge from anions to cations, so they compare only between sites with like neighbours, and to about 0.03 electron. A positive imbalance makes Vzz more positive, but uneven p orbitals, which aren't counted, often outweigh it.", "At Ti, Zn1 and Zn2, a coarser mesh of k-points may change the gradient by up to a quarter, or by 0.04 × 10²¹ V/m² where it is small.", "The remaining notes are on the crystal's structure and ground state.", "The magnetic order is undecided, since the lowest states are too close to rank with confidence. DFT often gives a metal weak moments that the real one lacks, so this one's may not be real."]}, "run_times": {"this_property": ["r²SCAN single point with electric field gradients, 2 runs (12 atoms, spin-polarised): 15 s (504 k-points) and 23 s (1,080 k-points) on 16 vCPUs (AMD EPYC).", "r²SCAN single point (12 atoms, 504 k-points, spin-polarised): 39 s on 16 vCPUs (Intel Xeon).", "Together these used 21 vCPU-minutes."]}}